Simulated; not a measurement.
{"formula": "CoRhAs", "space_group": "F-43m", "property": "Bader charges", "method": {"name": "r²SCAN, with Bader's analysis of the density", "program": "our DFT code", "known_error": "In our tests on over 100 crystals, our DFT code's and VASP's mean charges of an element differed by 0.01 e in the median, and by about 0.3 e at most, in perchlorates, where our DFT code's match a calculation with all the electrons."}, "notes": ["A Bader charge is not an oxidation state: in a salt it's usually smaller, and in an alloy it also counts how the atoms share the space.", "Our own script averages the atoms' charges, and gives any maximum of the density on a bond between two like atoms of a non-metal or metalloid to those atoms.", "Electrons between the atoms, as in an electride, count as an atom's unless the density has a maximum there.", "The remaining notes are on the crystal's structure and ground state.", "r²SCAN puts the magnetic metals Cr, Fe and Co too low in energy beside many of their compounds, so one that has been made can seem unstable, most of all where that element is among its competing phases."], "caution": "The crystal's structure or ground state is in some doubt; see the notes after the results.", "structure": {"cell": {"a": 5.566}, "sites": [["Co", "4a", 0, 0, 0], ["Rh", "4b", 0.5, 0.5, 0.5], ["As", "4c", 0.25, 0.25, 0.25]], "relaxed_in": "r²SCAN", "starting_structure": "a calculated one from the Open Quantum Materials Database"}, "values": {"mean_charges_e": {"Co": 0.32, "Rh": -0.26, "As": -0.06}, "mean_basin_volumes_Å3": {"Co": 11.7, "Rh": 17.0, "As": 14.4}}, "ground_state": {"method": "r²SCAN", "program": "our DFT code", "energy_above_hull_meV_per_atom": 153, "magnetic_order": "antiferromagnetic"}, "notes_on_the_results": {"notes": ["The remaining notes are on the crystal's structure and ground state.", "Another structure of this formula, one built by analogy with a form of NiRhAs, in space group P4/nmm, lies 45 meV per atom below the crystal.", "Another structure of this formula, a measured one (COD 1008977) in space group Pnma, lies 39 meV per atom below the crystal.", "Only some starts reach its moments, and DFT often gives such a metal moments that the real one lacks, so this one's may not be real."]}, "run_times": {"this_property": ["Our DFT code, r²SCAN single point with Bader charges (6 atoms, 2,916 k-points, spin-polarised): 37 s on 16 vCPUs (Intel Xeon)."]}}